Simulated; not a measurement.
{"layers_of": "WCp", "formula": "WC5H5", "series": "Only the coverage changes.", "abbreviations": {"Cp": "cyclopentadienyl, C5H5"}, "face": "W(110)", "about": "Part of a network of reactions for the thermal atomic layer deposition of W on itself. The slab was cut from the crystal at rev-vdW-DF2's lattice (a = 3.172 Å), and is 6.7 Å thick, with its lowest 50% of atoms held. In rev-vdW-DF2's tests of this slab with Cl, CO and an adatom, a finer k-mesh than the energies' moved an energy of adsorption by up to 0.04 eV (2.1%), a wider cell (where the site was the same) by 0.010 eV (0.5%), and more held layers by 0.02 eV (0.8%), where the percentages are of those energies' mean size.", "method": "Plane-wave PAW DFT in our DFT code. rev-vdW-DF2 made the structures and vibrations, from starts that learned potentials proposed, and r²SCAN+rVV10, optB88-vdW and RPBE are single points on those structures. optB88-vdW is close kin to rev-vdW-DF2, so their agreement shows little. RPBE has no dispersion, so it binds large fragments too weakly, to the slab and to each other. A star marks what is adsorbed. Energies are electronic, with no zero-point energy unless they say so. PET-MAD ran with D3 dispersion. The slab is W100, with its lowest 50 atoms held, in a cell of 1.78 nm² by 27.5 Å, with a dipole correction. Its k-mesh is 2×2 shifted for structures and 3×3 shifted for energies, which are extrapolated from a Gaussian smearing of 0.2 eV. Each energy had a search for lower electronic states. rev-vdW-DF2's also tested for a magnet, and the other methods have spin only where it found one. Each layer is the lowest that was found with every copy whole and touching the slab, and with no atom of the slab over about 1.8 Å from its site. It has to repeat with the cell, so an order that doesn't fit is missed. Copies may not come within bonding distance, of about 1.25 single bonds, except by metal, Si or B atoms, or as bare P. Nothing here tests a layer against breaking up, or against a compound of the film. The cell holds only a few copies, and some counts can't pack evenly in it. So where the binding jumps, and by how much, depends on the cell as well as on the ligand. ", "known_errors": ["Against 9 binding energies of H, O and small molecules on Ru, Rh and Ir, derived from measurements, the mean absolute error was 0.33 eV (29% of the mean size) in rev-vdW-DF2, 0.49 (43%) in r²SCAN+rVV10, 0.33 (29%) in optB88-vdW and 0.29 (25%) in RPBE. In rev-vdW-DF2, all of them were too strong. RPBE's error is mostly that of NH₃ and two alkanes, which it binds too weakly or not at all. In rev-vdW-DF2, 7 differences between them of over 0.2 eV (0.61 on average) were 25% off, and 100% had the right sign. So rev-vdW-DF2 missed our pass mark (0.2 eV and 25%, with differences under 50% off and 85% right in sign). Trends between faces are barely tested. No measured case had a halogen, a precursor or a large ligand, or was on Mo or a compound.", "Against the 7 densest layers seen in vacuum on Ru and Rh, the mean absolute error was 0.10 of a layer (17% of the mean size) in rev-vdW-DF2, 0.14 (23%) in r²SCAN+rVV10, 0.10 (17%) in optB88-vdW and 0.08 (14%) in RPBE. Ours end where one more molecule binds by under 30 kT, partly at assumed temperatures, and Cl's and Br's were 56% and 31% too dense in rev-vdW-DF2, though slow sticking may limit the measured ones. Against 2 measured falls of binding with coverage on Ru, the mean absolute error was 0.18 eV (41% of the mean size) in rev-vdW-DF2, 0.15 (34%) in r²SCAN+rVV10, 0.18 (40%) in optB88-vdW and 0.07 (16%) in RPBE. So rev-vdW-DF2 met our pass mark (20% in the layers, and 0.2 eV and 50% in the falls). No measured case was of a large ligand, or on Mo or a compound.", "For 42 random fragments and faces, a search twice as long from another seed differed by 0.010 eV a copy on average over 216 counts (4% of their mean change with coverage), and 0.24 at worst, where no atom of the slab had moved by over 0.8 Å. Where one had, it was 0.037 eV a copy on average over 69 counts (11% of their mean change with coverage), and 0.23 at worst.", "In 54 random cases with no spin in the narrower cells, VASP's r²SCAN+rVV10 gave the changes in a copy's mean energy with coverage within 0.011 eV of this program's on average (2.4% of their mean size), and 0.05 eV at worst."], "search": "At each count the learned potential PET-MAD began 80 to 128 relaxations, of ordered and random arrangements and of changes to the lowest. Another learned potential also ranked the lowest, with short anneals. DFT relaxed up to 5 of each count, and a lower one may exist.", "reaction": "W(solid) + 5 CH4(g) → W(Cp)* + 7.5 H2(g)", "how_to_read": "A further copy's energy is the mean for those added since the row before. Structures have z from the clean slab's highest atom, and leave out H. Distances between copies leave out H.", "clean_face_in_rev-vdW-DF2": {"sides_Å": [[13.73, 0.0], [-4.58, 12.95]], "repeats_of_its_smallest_cell": 25, "work_function_eV": 5.04, "highest_atoms_Å": "W 0.00 0.00 -2.16; W -0.92 2.59 -2.16; W -1.83 5.18 -2.16; W -2.75 7.77 -2.16; W -3.66 10.36 -2.16; W 2.75 0.00 -2.16; W 1.83 2.59 -2.16; W 0.92 5.18 -2.16; W 0.00 7.77 -2.16; W -0.92 10.36 -2.16; W 5.49 0.00 -2.16; W 4.58 2.59 -2.16; W 3.66 5.18 -2.16; W 2.75 7.77 -2.16; W 1.83 10.36 -2.16; W 8.24 0.00 -2.16; W 7.33 2.59 -2.16; W 6.41 5.18 -2.16; W 5.49 7.77 -2.16; W 4.58 10.36 -2.16; W 10.99 0.00 -2.16; W 10.07 2.59 -2.16; W 9.16 5.18 -2.16; W 8.24 7.77 -2.16; W 7.33 10.36 -2.16; W 0.92 1.30 0.00; W 0.00 3.88 0.00; W -0.92 6.47 0.00; W -1.83 9.06 0.00; W -2.75 11.65 0.00; W 3.66 1.29 0.00; W 2.75 3.89 0.00; W 1.83 6.47 0.00; W 0.92 9.06 0.00; W 0.00 11.65 0.00; W 6.41 1.29 0.00; W 5.49 3.88 0.00; W 4.58 6.47 0.00; W 3.66 9.06 0.00; W 2.75 11.65 0.00; W 9.16 1.29 0.00; W 8.24 3.88 0.00; W 7.32 6.47 0.00; W 6.41 9.06 0.00; W 5.49 11.65 0.00; W 11.90 1.29 0.00; W 10.99 3.88 0.00; W 10.07 6.47 0.00; W 9.16 9.06 0.00; W 8.24 11.65 0.00"}, "layers": [{"copies": 1, "per_nm²": 0.6, "each_further_copy_eV": {"rev-vdW-DF2": 4.82, "r²SCAN+rVV10": 5.39, "optB88-vdW": 4.74, "RPBE": 5.93, "range": "1.19 eV, 23% of their mean size (0.65 eV without RPBE)", "signs": "agree"}, "in_rev-vdW-DF2": {"copies_by_their_bonds": {"W to 4 W": 1}, "bonds_to_the_slab_Å": {"W–W": "2.52 to 2.83"}, "mean_bader_charge_e": 0.08, "work_function_eV": 4.67, "largest_move_of_a_slab_atom_Å": 0.12, "structure_Å": "W 10.08 2.60 1.89; C 11.08 2.02 3.97; C 9.93 1.19 3.87; C 8.78 2.02 3.87; C 9.20 3.37 3.97; C 10.63 3.38 4.04"}}, {"copies": 2, "per_nm²": 1.1, "each_further_copy_eV": {"rev-vdW-DF2": 4.1, "r²SCAN+rVV10": 4.63, "optB88-vdW": 4.17, "RPBE": 5.92, "range": "1.82 eV, 39% of their mean size (0.53 eV without RPBE)", "signs": "agree"}, "mean_of_all_copies_eV": {"rev-vdW-DF2": 4.46, "r²SCAN+rVV10": 5.01, "optB88-vdW": 4.45, "RPBE": 5.92}, "in_rev-vdW-DF2": {"copies_by_their_bonds": {"W to 4 W": 1, "C to 1 W (×2); C to 3 W; H to 1 W; W to 4 W": 1}, "bonds_to_the_slab_Å": {"C–W": "2.26 to 2.59", "H–W": "2.13", "W–W": "2.50 to 3.00"}, "to_the_nearest_other_copy_Å": "2.66", "contacts_of_bonding_length_between_copies": {"W–W": 1}, "mean_bader_charge_e": -0.38, "work_function_eV": 4.12, "largest_move_of_a_slab_atom_Å": 0.18, "structure_Å": "W 2.77 7.67 2.03; C 2.08 9.20 3.73; C 1.41 7.96 3.96; C 2.39 6.98 4.29; C 3.67 7.61 4.26; C 3.48 8.98 3.90; W 3.65 5.16 1.95; C 5.35 2.14 1.87; C 5.40 3.54 2.51; C 4.23 3.59 3.42; C 3.43 2.44 3.22; C 4.07 1.52 2.33"}}, {"copies": 3, "per_nm²": 1.7, "each_further_copy_eV": {"rev-vdW-DF2": 4.07, "r²SCAN+rVV10": 4.58, "optB88-vdW": 4.08, "RPBE": 5.75, "range": "1.68 eV, 36% of their mean size (0.51 eV without RPBE)", "signs": "agree"}, "mean_of_all_copies_eV": {"rev-vdW-DF2": 4.33, "r²SCAN+rVV10": 4.87, "optB88-vdW": 4.33, "RPBE": 5.87}, "in_rev-vdW-DF2": {"copies_by_their_bonds": {"W to 4 W": 2, "C to 1 W (×2); C to 3 W; H to 1 W; W to 4 W": 1}, "bonds_to_the_slab_Å": {"C–W": "2.30 to 2.58", "H–W": "2.11", "W–W": "2.52 to 3.16"}, "to_the_nearest_other_copy_Å": "2.71 to 2.74", "contacts_of_bonding_length_between_copies": {"W–W": 3}, "mean_bader_charge_e": -0.28, "work_function_eV": 3.81, "largest_move_of_a_slab_atom_Å": 0.16, "structure_Å": "W 0.93 5.05 1.99; C 4.38 4.61 1.87; C 4.54 6.01 2.36; C 3.46 6.30 3.23; C 2.62 5.18 3.40; C 3.08 4.09 2.49; W 13.08 2.69 2.14; C 13.80 0.79 3.35; C 14.28 1.93 4.06; C 13.15 2.65 4.55; C 11.98 1.96 4.13; C 12.37 0.80 3.40; W -1.80 5.15 2.14; C -3.53 6.61 2.84; C -3.75 5.37 3.52; C -2.66 5.17 4.39; C -1.77 6.28 4.28; C -2.32 7.19 3.34"}}, {"copies": 4, "per_nm²": 2.2, "each_further_copy_eV": {"rev-vdW-DF2": 4.69, "r²SCAN+rVV10": 5.27, "optB88-vdW": 4.7, "RPBE": 6.58, "range": "1.89 eV, 36% of their mean size (0.58 eV without RPBE)", "signs": "agree"}, "mean_of_all_copies_eV": {"rev-vdW-DF2": 4.42, "r²SCAN+rVV10": 4.97, "optB88-vdW": 4.42, "RPBE": 6.04}, "in_rev-vdW-DF2": {"copies_by_their_bonds": {"W to 4 W": 3, "C to 1 W (×3); C to 3 W; W to 4 W": 1}, "bonds_to_the_slab_Å": {"C–W": "2.12 to 2.68", "W–W": "2.55 to 3.17"}, "to_the_nearest_other_copy_Å": "2.64 to 2.73", "contacts_of_bonding_length_between_copies": {"W–W": 5}, "mean_bader_charge_e": -0.27, "work_function_eV": 3.73, "largest_move_of_a_slab_atom_Å": 0.18, "structure_Å": "W -2.72 7.80 2.24; C -2.93 9.91 3.31; C -3.85 9.01 3.91; C -3.10 7.98 4.54; C -1.71 8.26 4.38; C -1.61 9.46 3.60; W -0.09 7.66 2.06; C 3.31 7.33 1.78; C 3.21 8.82 2.09; C 1.82 8.99 2.65; C 1.52 7.73 3.38; C 2.11 6.69 2.50; W 11.87 5.05 2.19; C 13.68 3.79 3.07; C 12.53 2.95 3.19; C 11.63 3.56 4.10; C 12.23 4.77 4.57; C 13.50 4.90 3.94; W 9.16 5.31 2.15; C 7.21 4.23 3.11; C 8.31 3.83 3.90; C 8.84 4.99 4.54; C 8.07 6.11 4.12; C 7.06 5.64 3.23"}}, {"copies": 5, "per_nm²": 2.8, "each_further_copy_eV": {"rev-vdW-DF2": 4.57, "r²SCAN+rVV10": 5.21, "optB88-vdW": 4.29, "RPBE": 5.68, "range": "1.39 eV, 28% of their mean size (0.92 eV without RPBE)", "signs": "agree"}, "mean_of_all_copies_eV": {"rev-vdW-DF2": 4.45, "r²SCAN+rVV10": 5.02, "optB88-vdW": 4.4, "RPBE": 5.97}, "in_rev-vdW-DF2": {"copies_by_their_bonds": {"W to 4 W": 3, "C to 1 W; H to 1 W; W to 4 W": 1, "C to 1 W; W to 4 W": 1}, "bonds_to_the_slab_Å": {"C–W": "2.50 to 2.60", "H–W": "2.10", "W–W": "2.52 to 3.16"}, "to_the_nearest_other_copy_Å": "2.72 to 2.77", "contacts_of_bonding_length_between_copies": {"W–W": 4}, "mean_bader_charge_e": -0.1, "work_function_eV": 3.69, "largest_move_of_a_slab_atom_Å": 0.13, "structure_Å": "W -2.92 7.73 2.15; C -3.22 9.77 3.33; C -3.77 8.76 4.16; C -2.71 7.91 4.57; C -1.50 8.38 3.98; C -1.81 9.55 3.21; W -1.84 5.18 2.14; C 0.05 3.88 2.62; C -1.03 3.19 3.25; C -1.53 4.01 4.28; C -0.73 5.20 4.33; C 0.26 5.12 3.33; W 9.14 5.40 2.15; C 7.69 3.84 3.19; C 8.90 3.82 3.93; C 9.07 5.08 4.56; C 7.97 5.90 4.19; C 7.11 5.14 3.35; W 5.50 0.08 2.04; C 4.48 -0.25 4.23; C 3.44 -0.04 3.30; C 3.63 1.27 2.73; C 4.75 1.88 3.39; C 5.27 0.93 4.31; W 3.63 12.80 2.06; C 4.26 11.06 3.57; C 5.44 11.76 3.17; C 5.37 13.09 3.69; C 4.13 13.21 4.39; C 3.45 11.96 4.33"}}, {"copies": 6, "per_nm²": 3.4, "each_further_copy_eV": {"rev-vdW-DF2": 4.68, "r²SCAN+rVV10": 5.13, "optB88-vdW": 4.78, "RPBE": 7.0, "range": "2.32 eV, 43% of their mean size (0.45 eV without RPBE)", "signs": "agree"}, "mean_of_all_copies_eV": {"rev-vdW-DF2": 4.49, "r²SCAN+rVV10": 5.04, "optB88-vdW": 4.46, "RPBE": 6.14}, "in_rev-vdW-DF2": {"copies_by_their_bonds": {"W to 4 W": 4, "C to 1 W; W to 4 W": 1, "C to 1 W (×2); C to 3 W; H to 1 W; W to 4 W": 1}, "bonds_to_the_slab_Å": {"C–W": "2.26 to 2.66", "H–W": "1.94", "W–W": "2.55 to 3.24"}, "to_the_nearest_other_copy_Å": "2.58 to 2.85", "contacts_of_bonding_length_between_copies": {"W–W": 6}, "mean_bader_charge_e": -0.2, "work_function_eV": 3.55, "largest_move_of_a_slab_atom_Å": 0.13, "structure_Å": "W -1.90 5.20 2.15; C 0.01 3.98 2.77; C -1.08 3.22 3.29; C -1.72 4.00 4.28; C -1.00 5.22 4.42; C 0.08 5.21 3.50; W -3.05 7.81 2.14; C -3.35 9.98 3.16; C -4.12 9.07 3.93; C -3.22 8.15 4.54; C -1.90 8.47 4.13; C -1.97 9.61 3.27; W 3.76 12.66 2.11; C 5.10 11.70 3.88; C 5.88 12.69 3.23; C 5.25 13.96 3.42; C 4.07 13.74 4.21; C 3.99 12.35 4.49; W 5.53 -0.02 2.18; C 4.44 -0.47 4.29; C 3.43 -0.05 3.39; C 3.69 1.30 3.02; C 4.85 1.73 3.72; C 5.32 0.64 4.50; W 9.08 5.46 2.15; C 7.52 4.04 3.24; C 8.68 4.03 4.06; C 8.88 5.32 4.59; C 7.85 6.16 4.10; C 7.00 5.37 3.27; W 1.89 10.53 2.09; C 2.13 7.81 1.85; C 3.29 8.56 2.45; C 2.90 9.18 3.69; C 1.49 9.07 3.80; C 1.00 8.41 2.61"}}, {"copies": 7, "per_nm²": 3.9, "each_further_copy_eV": {"rev-vdW-DF2": 5.93, "r²SCAN+rVV10": 6.56, "optB88-vdW": 6.03, "RPBE": 8.43, "range": "2.50 eV, 37% of their mean size (0.63 eV without RPBE)", "signs": "agree"}, "mean_of_all_copies_eV": {"rev-vdW-DF2": 4.69, "r²SCAN+rVV10": 5.25, "optB88-vdW": 4.68, "RPBE": 6.47}, "in_rev-vdW-DF2": {"copies_by_their_bonds": {"W to 4 W": 4, "C to 1 W (×2); C to 3 W; W to 4 W": 2, "C to 1 W; W to 4 W": 1}, "bonds_to_the_slab_Å": {"C–W": "2.29 to 2.58", "W–W": "2.48 to 3.12"}, "to_the_nearest_other_copy_Å": "2.20 to 3.14", "contacts_of_bonding_length_between_copies": {"W–W": 5, "C–W": 4}, "mean_bader_charge_e": -0.33, "work_function_eV": 3.5, "largest_move_of_a_slab_atom_Å": 0.16, "structure_Å": "W 4.61 2.52 2.14; C 4.57 1.20 4.19; C 5.42 2.29 4.47; C 6.52 2.27 3.56; C 6.33 1.15 2.69; C 5.12 0.48 3.10; W 1.81 2.51 2.21; C 1.24 2.42 4.56; C 0.09 2.88 3.84; C 0.43 4.12 3.21; C 1.77 4.44 3.57; C 2.26 3.39 4.41; W 6.40 5.30 2.14; C 5.96 7.41 3.15; C 4.75 6.67 3.00; C 4.82 5.55 3.88; C 6.08 5.59 4.54; C 6.78 6.74 4.10; W 7.47 10.53 2.02; C 10.75 9.89 1.81; C 10.89 11.29 2.43; C 9.86 11.40 3.48; C 9.04 10.18 3.54; C 9.45 9.32 2.42; W 9.26 13.02 2.07; C 5.72 13.36 1.80; C 5.60 11.95 2.41; C 6.54 11.83 3.53; C 7.48 12.95 3.42; C 7.02 13.92 2.40; W 1.86 10.21 1.92; C 0.73 9.10 3.82; C 0.90 10.48 4.13; C 2.31 10.74 4.20; C 2.99 9.51 3.94; C 2.01 8.51 3.72; W 9.12 5.15 2.07; C 11.05 4.34 3.08; C 9.96 3.78 3.82; C 9.34 4.85 4.53; C 10.04 6.05 4.22; C 11.11 5.74 3.34"}}, {"copies": 8, "per_nm²": 4.5, "each_further_copy_eV": {"rev-vdW-DF2": 7.62, "r²SCAN+rVV10": 8.13, "optB88-vdW": 7.98, "RPBE": 10.63, "range": "3.01 eV, 35% of their mean size (0.51 eV without RPBE)", "signs": "agree"}, "mean_of_all_copies_eV": {"rev-vdW-DF2": 5.06, "r²SCAN+rVV10": 5.61, "optB88-vdW": 5.1, "RPBE": 6.99}, "in_rev-vdW-DF2": {"copies_by_their_bonds": {"W to 4 W": 4, "C to 1 W (×2); C to 3 W; H to 1 W; W to 4 W": 3, "C to 1 W; C to 2 W; H to 1 W (×2); W to 4 W": 1}, "bonds_to_the_slab_Å": {"C–W": "2.20 to 2.51", "H–W": "1.93 to 2.15", "W–W": "2.54 to 3.30"}, "to_the_nearest_other_copy_Å": "2.35 to 2.81", "contacts_of_bonding_length_between_copies": {"W–W": 8, "C–W": 5}, "mean_bader_charge_e": -0.46, "work_function_eV": 3.13, "largest_move_of_a_slab_atom_Å": 0.18, "structure_Å": "W -0.14 -0.08 2.12; C 0.12 1.41 3.94; C -1.26 1.25 3.63; C -1.44 1.86 2.32; C -0.20 2.57 1.88; C 0.79 1.99 2.81; W 7.21 10.45 2.10; C 8.84 7.18 1.75; C 7.48 6.75 2.18; C 6.93 7.70 3.04; C 7.86 8.73 3.33; C 9.08 8.50 2.51; W 4.69 2.84 2.18; C 4.37 1.23 3.60; C 5.82 1.20 3.53; C 6.28 0.42 2.34; C 4.98 -0.01 1.65; C 3.86 0.69 2.36; W 4.53 10.14 2.26; C 3.29 11.15 4.04; C 3.79 9.94 4.60; C 5.20 9.97 4.58; C 5.61 11.21 3.97; C 4.41 11.95 3.65; W 3.67 5.23 2.27; C 3.05 4.31 4.51; C 2.74 5.68 4.59; C 3.94 6.44 4.35; C 5.00 5.52 4.16; C 4.45 4.19 4.24; W 2.72 7.86 2.03; C -0.69 8.29 1.75; C -0.93 6.95 2.36; C 0.06 6.71 3.32; C 0.95 7.81 3.43; C 0.58 8.82 2.43; W -3.51 10.56 2.41; C -2.64 11.95 4.17; C -1.66 10.99 3.77; C -2.12 9.70 4.19; C -3.38 9.88 4.83; C -3.72 11.25 4.81; W 7.44 2.53 2.31; C 7.74 3.30 4.65; C 8.38 4.27 3.84; C 9.42 3.63 3.12; C 9.45 2.26 3.50; C 8.42 2.06 4.45"}}, {"copies": 9, "per_nm²": 5.1, "each_further_copy_eV": {"rev-vdW-DF2": 7.71, "r²SCAN+rVV10": 8.42, "optB88-vdW": 7.36, "RPBE": 9.18, "range": "1.82 eV, 22% of their mean size (1.06 eV without RPBE)", "signs": "agree"}, "mean_of_all_copies_eV": {"rev-vdW-DF2": 5.35, "r²SCAN+rVV10": 5.92, "optB88-vdW": 5.35, "RPBE": 7.23}, "in_rev-vdW-DF2": {"copies_by_their_bonds": {"W to 4 W": 6, "C to 1 W (×2); C to 3 W; H to 1 W; W to 4 W": 2, "C to 1 W (×2); C to 2 W; C to 3 W; H to 1 W; W to 4 W": 1}, "bonds_to_the_slab_Å": {"C–W": "2.15 to 2.61", "H–W": "1.91 to 2.06", "W–W": "2.50 to 3.29"}, "to_the_nearest_other_copy_Å": "2.15 to 2.67", "contacts_of_bonding_length_between_copies": {"W–W": 8, "H–W": 1, "C–W": 5}, "mean_bader_charge_e": -0.36, "work_function_eV": 3.61, "largest_move_of_a_slab_atom_Å": 0.22, "structure_Å": "W 3.59 5.31 2.15; C 1.94 4.25 4.06; C 1.73 4.72 5.35; C 2.96 4.63 6.08; C 3.93 4.11 5.26; C 3.35 3.83 3.93; W -3.41 10.29 2.31; C -2.65 11.75 4.15; C -1.77 10.65 4.01; C -2.49 9.46 4.34; C -3.84 9.83 4.62; C -3.95 11.25 4.50; W 10.96 7.79 2.07; C 10.43 6.32 3.74; C 11.84 6.40 3.74; C 12.34 5.91 2.48; C 11.21 5.21 1.76; C 10.03 5.71 2.49; W 7.28 2.73 2.20; C 7.52 2.77 5.42; C 8.19 3.33 4.24; C 9.61 3.29 4.59; C 9.77 2.70 5.82; C 8.47 2.36 6.33; W 4.69 2.91 2.12; C 5.52 1.27 3.32; C 6.65 0.71 2.53; C 6.12 -0.40 1.64; C 4.62 -0.42 1.84; C 4.26 0.76 2.66; W 2.70 7.88 2.19; C 0.74 8.70 3.25; C 1.11 7.50 3.92; C 2.33 7.72 4.60; C 2.73 9.06 4.35; C 1.75 9.67 3.54; W 5.33 7.42 2.20; C 7.09 8.24 3.56; C 5.98 8.33 4.44; C 5.48 7.03 4.67; C 6.27 6.11 3.93; C 7.28 6.86 3.25; W 0.01 -0.31 2.23; C 0.30 1.30 3.67; C -1.14 1.33 3.64; C -1.64 2.11 2.48; C -0.37 2.58 1.74; C 0.77 1.86 2.42; W 6.55 12.91 2.37; C 4.88 12.84 4.16; C 6.11 12.43 4.73; C 6.58 11.28 4.04; C 5.60 10.93 3.07; C 4.56 11.89 3.16"}}], "denser_layers": "With 10 copies PET-MAD's relaxations left no such layer: a copy broke up (25 starts); two copies came within bonding distance (7 starts). DFT didn't try that count. So the last row is where the search ended, and a real layer may saturate before or after it.", "unevenness": "In rev-vdW-DF2 these counts lie above patches of a thinner and a denser layer: 2 (0.26 eV a cell). Either the copies gather into islands, or the cell or the search missed a lower arrangement.", "lower_structures": ["In rev-vdW-DF2, with 8 in the cell, a start in which a copy broke up ended 1.09 eV a cell lower, so that layer is at best metastable."], "whether_the_methods_agree_on_further_copies": {"margin_eV": 0.05, "on_each_member's_sign": {"agree": 9, "disagree": 0}, "on_each_pair's_order": {"agree": 27, "disagree": 7, "too_close_to_tell": 2}}, "run_times": ["a search for a fragment's layers with the learned potential PET-MAD (221 atoms): 9,607 s on 16 vCPUs (Intel Xeon).", "anneals by molecular dynamics, and relaxations with a learned potential, and not DFT, 9 runs (111 to 199 atoms): 102 to 145 s each on one shared H100.", "relaxations with a learned potential, and not DFT, 9 runs (111 to 199 atoms): 2 to 4 s each on one shared H100.", "rev-vdW-DF2 relaxation of a slab in our DFT code, 37 runs (100 to 199 atoms): 89 to 5,226 s each on 16 vCPUs (AMD EPYC, Intel Xeon).", "rev-vdW-DF2 single point on a slab in our DFT code, with a search for lower electronic states, 3 runs (100 to 111 atoms): 181 to 1,308 s each on 16 vCPUs (AMD EPYC, Intel Xeon).", "r²SCAN+rVV10 single point on a slab in our DFT code, with a search for lower electronic states, 10 runs (100 to 199 atoms): 369 to 1,417 s each on 16 vCPUs (AMD EPYC, Intel Xeon).", "optB88-vdW single point on a slab in our DFT code, with a search for lower electronic states, 10 runs (100 to 199 atoms): 143 to 443 s each on 16 vCPUs (AMD EPYC, Intel Xeon).", "RPBE single point on a slab in our DFT code, with a search for lower electronic states, 10 runs (100 to 199 atoms): 102 to 520 s each on 16 vCPUs (AMD EPYC, Intel Xeon).", "a run of our DFT code that needed more memory, 8 runs (122 to 199 atoms): 208 to 777 s each on 16 vCPUs (AMD EPYC, Intel Xeon).", "rev-vdW-DF2 single point on a slab in our DFT code, with a search for lower electronic states, 8 runs (122 to 199 atoms): 626 to 1,256 s each on 32 vCPUs (Intel Xeon)."]}